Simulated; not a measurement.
{"formula": "KNiPO4", "space_group": "R-3", "property": "magnetic ordering temperature, exchange couplings and magnons", "method": {"name": "r²SCAN+U (U = 2.4 eV on Ni) fit to collinear orders' energies, with a classical Monte Carlo", "program": "The DFT code and UppASD 6.0.2", "known_error": "On oxides and fluorides with a U it was mostly too low, and came within a quarter of the measured ordering temperature for 7 of 9 in our first test but only 1 of 11 in a second, where it gave 0.1 to 2 times the measured one, and it was far too high for a ferromagnetic iodide."}, "notes": ["These values belong to the calculated collinear order, which may well not be the real one, and another order would have others.", "The couplings are from the energies of collinear orders, with the relaxed crystal held. 11 runs were made, in cells of up to 28 atoms. The k-meshes have 24 to 50 points.", "The model leaves out anisotropy, which can hold a collinear order against a small gain.", "The Curie–Weiss temperature is much rougher than an ordering temperature, and can have the wrong sign where couplings compete.", "A coupling's neighbours are the number of such pairs that an atom of its first site has, on average.", "With the same couplings, quantum spins S would have mean-field and Curie–Weiss temperatures (S + 1)/S times as large as these classical ones.", "With a U the couplings and magnons may still be too strong. Classical spins order too low, which can hide that in the temperature.", "The remaining notes are on the crystal's structure and ground state.", "In our tests on oxides of divalent Mn or Ni, the gap in r²SCAN with a U was mostly too narrow, by up to 1.8 eV.", "r²SCAN+U can choose the wrong magnetic order, or give one to a crystal that really has none."], "caution": "Some of these results are doubtful; see the notes after them.", "values": {"neel_temperature_K": null, "mean_field_temperature_K": null, "curie_weiss_temperature_K": -21, "model_keeps_the_order": false, "magnon_bandwidth_meV": null, "mean_spins_with_what_they_induce_μB": {"Ni": 2.0}, "chief_couplings": [{"pair": "Ni–Ni", "distance_Å": 2.8, "neighbours": 3, "spins": "opposed", "J_meV": 0.1}, {"pair": "Ni–Ni", "distance_Å": 4.84, "neighbours": 6, "spins": "parallel", "J_meV": 0.03}, {"pair": "Ni–Ni", "distance_Å": 5.59, "neighbours": 3, "spins": "opposed", "J_meV": -2.0}]}, "structure": {"cell": {"a": 4.841, "c": 28.029}, "sites": [["K", "6c", 0, 0, 0.2109], ["Ni", "6c", 0, 0, 0.3349], ["P", "6c", 0, 0, 0.061], ["O", "6c", 0, 0, 0.1154], ["O", "18f", 0.0056, 0.3071, 0.9572]], "relaxed_in": "r²SCAN+U (U = 2.4 eV on Ni)", "starting_structure": "a calculated one from the Open Quantum Materials Database"}, "ground_state": {"method": "r²SCAN+U", "program": "dft", "energy_above_hull_meV_per_atom": 0, "magnetic_order": "antiferromagnetic"}, "notes_on_the_results": {"notes": ["They are fitted to E = −Σ J e·e over pairs of unit vectors, so a positive J favours parallel spins. There are 4 couplings, out to 9.3 Å, which take in those of longer bonds. Of the couplings, 1 is too small to tell from none, and taken as none. The fit has no separate term for 2 bonds within that reach, the shortest at 7.40 Å, so their couplings are either missing or taken in by others. The fit misses the energies by 0.00 meV per spin, where those energies span 6.1 meV per spin.", "All of one atom's couplings add up to: Ni +5.88 meV. In such a sum each counts as positive where it favours this order. In the model, parallel spins lie 5.7 meV per spin above this order, with the structure held.", "Cooled in UppASD, the model ends in a spiral or canted state, 0.07 meV per spin below this order. That gain is 2.5% of the cooled state's energy. In that state the Ni–Ni pairs at 2.80 Å that are opposed in this order have a mean cosine of +0.33, and the Ni–Ni pairs at 4.84 Å that are parallel in this order have a mean cosine of −0.33.", "In a classical Monte Carlo (UppASD) the cooled state orders at 10 K, against 23 K in mean field. Since that state isn't the collinear order that was calculated, neither of its temperatures is given as a value. In one direction its order has next to no stiffness, since its layers or chains are hardly coupled or since couplings cancel, and a lone layer or chain of such spins never quite orders. So the Monte Carlo's figure is only an estimate: the temperature at which the order spreads across the finite sample that was simulated, or across one of its layers. Whether and where the real crystal orders would depend on its anisotropy and on quantum fluctuations, which are left out."]}, "run_times": {"this_property": ["r²SCAN+U single point, 5 runs (spin-polarised): from 13 s to 31 s (both of those: 28 atoms, 25 k-points) on 4 vCPUs (Intel Xeon), summing to 1.8 min.", "r²SCAN+U single point, 6 runs (28 atoms, spin-polarised): from 7 s (30 k-points) to 24 s (24 k-points) on 16 vCPUs, summing to 81 s.", "UppASD, classical Heisenberg Monte Carlo temperature scan with the model's ground state (2 spins and 12 couplings per cell, supercells of some thousands of spins): 69 s on 16 vCPUs (AMD EPYC).", "Together these used 47 vCPU-minutes."]}}